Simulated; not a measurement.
{"formula": "Ag5Co3F12", "space_group": "P-62m", "property": "relaxed structure and formation energy", "method": {"name": "r²SCAN+U (U = 2.3 eV on Co)", "program": "dft", "known_error": "On oxides and halides with a U in our tests, it missed measured formation enthalpies by 0.03 eV per atom and volumes by 1% on average. Its competing phases and elements may have used any of our builds. Put on one zero, their energies agreed within 0.13 meV per atom in nine of ten, but about one magnetic run in fifty ended in another state."}, "notes": ["A learned potential took the relaxation's first steps, and DFT finished it. No distortion of lower symmetry was looked for, except any that an order of spins or orbitals brings, so the crystal may be unstable against one.", "The hull is built from a list of measured and predicted phases of these elements, in the same method. Most of those were relaxed by a learned potential and then loosely by DFT, which in a few left the potential's cell as it was.", "The energies of the metals with a U, and of O₂, F₂ and Cl₂, each have a shift that is fitted to measured formation enthalpies.", "In our tests on fluorides of Cr and Co, the method favoured the metal's higher valence by about 0.2 eV per metal atom, which bears on the energy above the hull.", "The states at the Fermi level are averaged over about 0.1 eV.", "A label such as Ag1 counts that element's sites, in the structure's order.", "The formation energy is relative to fcc Ag, Co's fitted energy and F₂'s fitted energy.", "Our list of phases has no other structure of this formula, so none was compared.", "r²SCAN+U can choose the wrong magnetic order, or give one to a crystal that really has none."], "caution": "Some of these results are doubtful; see the notes after them.", "structure": {"cell": {"a": 9.888, "c": 3.153}, "sites": [["Ag", "2c", "1/3", "2/3", 0], ["Ag", "3f", 0.2783, 0, 0], ["Co", "3g", 0.658, 0, 0.5], ["F", "3f", 0.5292, 0, 0], ["F", "3f", 0.7923, 0, 0], ["F", "6k", 0.2174, 0.4455, 0.5]], "relaxed_in": "r²SCAN+U (U = 2.3 eV on Co)", "before_relaxation": {"source": "a calculated one from the Alexandria database", "space_group": "P-62m", "cell": {"a": 10.147, "c": 3.178}, "sites": [["Ag", "2c", "1/3", "2/3", 0], ["Ag", "3f", 0.2789, 0, 0], ["Co", "3g", 0.659, 0, 0.5], ["F", "3f", 0.5319, 0, 0], ["F", "3f", 0.791, 0, 0], ["F", "6k", 0.22, 0.4431, 0.5]]}}, "values": {"formation_energy_eV_per_atom": -1.73, "energy_above_hull_meV_per_atom": 11, "band_gap_eV": 0.0, "states_at_fermi_level_per_eV_per_atom": 0.6, "unenhanced_sommerfeld_coefficient_mJ_per_K2_per_mol_of_atoms": 1.41, "density_g_per_cm3": 5.87, "volume_Å3_per_atom": 13.35, "magnetic_order": "ferromagnetic", "kind_of_order_is_decided_in_this_method": false, "net_moment_μB_per_formula_unit": 10.0, "dimensions_of_bonding": 3, "is_polar": false, "nearest_neighbours_Å": {"Co–F": 1.96, "Ag–F": 2.46}, "neighbours": {"Ag1": "9 F (6 at 2.46 and 3 at 2.87 Å) and 2 Ag at 3.15 Å", "Ag2": "7 F (3 at 2.48 and 4 at 2.51 Å) and 2 Ag at 3.15 Å", "Co": "6 F (2 at 1.96, 2 at 2.03 and 2 at 2.06 Å) [CoF₆ octahedron, angles 79 to 102°]", "F1": "2 Co at 2.03 Å (102° apart) and 3 Ag (1 at 2.48 and 2 at 2.87 Å)", "F2": "2 Co at 2.06 Å (100° apart) and 2 Ag at 2.48 Å", "F3": "1 Co at 1.96 Å and 4 Ag (2 at 2.46 and 2 at 2.51 Å)"}, "shortest_distances_of_other_pairs_Å": {"Co–Co": 3.15, "Ag–Co": 3.49}, "lowest_mixture_of_other_formulas": [{"formula": "Ag3CoF6", "space_group": "P2_1/c", "share_of_atoms": 0.5, "formation_energy_eV_per_atom": -1.594, "structure_is_from": "Alexandria"}, {"formula": "AgCoF3", "space_group": "C2/c", "share_of_atoms": 0.5, "formation_energy_eV_per_atom": -1.889, "structure_is_from": "our own calculations"}], "energy_above_that_mixture_meV_per_atom": 11}, "notes_on_the_results": {"notes": ["Through its 9 F, Ag1 shares faces with 5 Ag, edges with 6 Co, and corners with 9 Ag. Through its 7 F, Ag2 shares faces with 2 Ag, edges with 2 Ag and 4 Co, and corners with 6 Ag and 2 Co. Through its 6 F, Co shares edges with 8 Ag and 2 Co, and corners with 2 Ag.", "The magnetic order is undecided, since the lowest states are too close to rank with confidence.", "Occupations of the d shells' natural orbitals, out of 1 for each spin, with U = 2.3 eV on Co: Co, majority 1.00 × 5 and minority 1.00, 0.80, 0.13, 0.10, 0.04.", "The electrons with a U may settle in several states, and this is the lowest that a search found in this cell. The orbitals with a U have less symmetry than the starting structure, and the atoms were free to follow.", "The crystal comes out as a metal with its U, which suits insulators: a U favours moments, and an order of charges or orbitals that would open a gap can be missed."]}, "run_times": {"relaxation_and_ground_state": ["The learned potential PET-OMat, first guess at the structure, which DFT may not use (20 atoms): 11 s on 4 vCPUs (AMD EPYC).", "r²SCAN+U single point, 8 runs (20 atoms): from 32 s (96 k-points, light settings) to 5.8 min (40 k-points, spin-polarised) on 4 vCPUs, summing to 13 min.", "r²SCAN+U single point, 13 runs (spin-polarised, light settings): from 25 s to 2.9 min (both of those: 20 atoms, 96 k-points) on 16 vCPUs (AMD EPYC), summing to 16 min.", "r²SCAN+U search for the lowest filling of the orbitals, 3 runs (20 atoms, spin-polarised, light settings): from 2.1 min to 34 min (both of those: 15 k-points) on 4 vCPUs, summing to 66 min.", "r²SCAN+U relaxation, 8 runs (spin-polarised): from 2.4 min (20 atoms, 168 k-points, 4 steps) to 13 min (40 atoms, 200 k-points, 5 steps) on 16 vCPUs (AMD EPYC), summing to 43 min.", "r²SCAN+U single point with band energies, 2 runs (20 atoms, 400 k-points, spin-polarised): 83 s (bands at 15 k-points) and 2.6 min (bands at 237 k-points) on 16 vCPUs (AMD EPYC).", "Together these used 22 vCPU-hours."]}}